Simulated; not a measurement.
{"material": "amorphous SiO₂/largely crystalline HfO₂ with an oxide layer of 75% Rb and 25% Ta", "family": "dipole layers between amorphous silica and largely crystalline hafnia", "design": {"dopant": "Ta", "codopant": "Rb", "share": 75}, "added_cations_1e14_per_cm2": {"Rb": 5.44, "Ta": 1.81}, "method": "Learned potentials made this structure. NEP89 quenched the two films, and PET-MAD relaxed them, and then, with every mass set to 25 u, melted the middle of the stack at 5000 K, held it at 3200 K for 4.5 ps, cooled it to 1400 K in 9 ps and then to 100 K, and relaxed it. r²SCAN at 500 eV (PAW, Γ point, dipole correction) then relaxed it for up to 12 steps, towards 0.12 eV/Å. Atoms tagged 0 stayed where the potentials put them, and those tagged 2 moved as one body. The undoped stacks' and crystalline oxides' values were calculated beforehand in the DFT code, with the same PAW files. A threshold shift is the vacuum step of a blank, which is the same stack with a layer of HfO₂, less this stack's.", "check_against_measurements": "This method missed its check: for six elements, differences between mean shifts were 0.32 V off, where 0.25 was allowed and predicting no change gives 0.44. That supports a large change's direction, and not its size. The other quantities are unchecked. No measured shift was compared for Rb.", "limits": "There is no silicon channel, gate metal or fixed charge, and the layer was put at the interface by hand. The potentials have no explicit long-range electrostatics. PET-MAD's energies favour large dipoles more than r²SCAN's do, so it probably exaggerates differences between layers. The slab's free faces can set its gap. The melt's height is fixed by an assumed volume for each oxide, which the added thickness mostly repeats.", "note": "This is one small glass. Its step scatters from glass to glass by 0.6 to 1.2 V, depending on the layer, so only the mean of many is a prediction. A state's shares are as the DFT code divides it among the atoms, and another division would give other shares.", "zero_of_the_shifts": "The blank only adds HfO₂ to HfO₂, which should shift nothing, yet its vacuum step lies 0.26 ± 0.05 V from that of the stack with no layer, for an unknown cause. So the zero of these shifts is unsure by about that much, and those from the blank were mostly more negative than the measured ones.", "threshold_shift_of_all_cells_V": {"mean": -1.514, "standard_error": 0.102, "cells": 122, "mean_from_the_stack_with_no_layer": -1.242}, "r2SCAN": {"vacuum_step_hafnia_less_silica_eV": -0.527, "slab_gap_eV": 3.132, "highest_filled_state_shares": {"O": 0.94, "Si": 0.05, "Hf": 0.0, "Ta": 0.0, "Rb": 0.01}, "lowest_empty_state_shares": {"O": 0.35, "Si": 0.01, "Hf": 0.03, "Ta": 0.61, "Rb": 0.0}, "threshold_shift_V": -0.934, "largest_force_left_eV_per_angstrom": 0.744, "dopants": {"Rb": {"effective_coordination_number": 5.5, "oxygen_bond_angstrom": 2.928, "share_of_its_oxygens_on_Si": 0.56, "share_of_its_oxygens_on_Hf": 0.41}, "Ta": {"effective_coordination_number": 4.35, "oxygen_bond_angstrom": 1.885, "share_of_its_oxygens_on_Si": 0.12, "share_of_its_oxygens_on_Hf": 0.75}}, "Si_O_Si_bridges": 46, "oxygens_on_one_Si": 4, "O_O_bonds": 0}, "structure_from_the_learned_potentials": {"cell_angstrom": [10.5, 10.5, 30.0], "elements": "O Si O O O O O O O O O O O Si Si Si O O Si Si O O O O Si Si O Si Si O Si O Si O O O O Si O Si Si O O O Si O O O O O Si O O O O O O O Si O Si O Si O O Si Si Si Si O O O Hf O O Hf Hf O O O O O O O O O O O O Hf O O O Hf O Hf O O O O O O Hf O Hf O O Hf Hf Hf O O Hf O O O Hf Hf O O O O Hf O Hf Hf O Hf O Hf O Hf O O Hf Hf O O O Hf O O O Hf Ta O Rb Rb O O O O O Ta Rb O O Rb Rb Rb", "tags": "0110011100010000110011011111000110010011100000101001011000011110001100111112112222211121222111121121222111221121222211221121212211222112221112121111111111111111", "positions_angstrom": [[9.02, 7.674, 6.342], [8.538, 8.292, 12.452], [3.284, 6.604, 10.925], [6.569, 7.898, 8.952], [5.704, 0.952, 7.994], [3.586, 8.813, 12.357], [8.557, 9.673, 13.196], [2.445, 1.933, 9.702], [7.184, 9.766, 6.404], [5.627, 4.313, 5.776], [6.888, 3.154, 7.66], [0.805, 2.899, 11.589], [9.786, 10.264, 6.302], [10.114, 6.482, 6.68], [3.222, 9.884, 6.622], [6.782, 3.162, 6.032], [1.975, 6.807, 13.19], [2.007, 4.566, 9.861], [4.653, 4.762, 7.042], [9.652, 3.538, 6.316], [5.854, 6.138, 10.756], [9.842, 7.438, 13.012], [3.261, 10.345, 8.174], [5.583, 2.602, 10.054], [6.138, 6.282, 12.334], [2.035, 6.196, 9.998], [2.032, 10.035, 10.591], [0.515, 6.514, 12.477], [9.175, 4.836, 8.938], [6.327, 1.685, 5.542], [5.993, 0.391, 6.47], [7.037, 10.21, 10.391], [2.886, 10.285, 12.022], [0.166, 2.249, 6.175], [3.303, 5.57, 6.617], [0.036, 4.992, 12.877], [5.41, 5.811, 8.007], [2.508, 6.942, 7.034], [7.128, 7.461, 12.816], [7.096, 3.374, 13.197], [7.642, 8.964, 9.676], [2.224, 7.022, 8.626], [3.272, 8.268, 6.542], [9.987, 6.098, 8.272], [8.67, 9.215, 6.832], [1.891, 0.118, 6.001], [8.602, 8.177, 10.816], [4.352, 3.371, 7.878], [5.988, 2.391, 12.523], [10.084, 5.055, 5.87], [0.534, 0.724, 6.704], [9.569, 4.326, 10.423], [1.067, 7.062, 6.322], [2.103, 0.326, 13.246], [6.788, 4.911, 12.871], [8.748, 9.251, 8.454], [8.274, 3.358, 5.46], [9.363, 3.619, 7.9], [5.638, 2.512, 8.467], [3.536, 3.251, 11.62], [4.802, 2.212, 11.414], [4.7, 6.571, 13.098], [9.976, 3.825, 11.893], [4.597, 10.316, 5.902], [0.81, 0.624, 8.334], [6.348, 6.304, 9.207], [2.181, 3.172, 10.697], [3.37, 7.22, 12.407], [2.168, 0.381, 9.224], [7.698, 5.417, 9.202], [4.202, 0.716, 11.554], [0.729, 6.632, 10.87], [0.316, 7.58, 19.331], [9.143, 8.898, 18.888], [7.371, 8.838, 20.841], [2.051, 0.756, 24.107], [2.04, 10.31, 20.396], [1.963, 6.391, 18.809], [3.8, 7.155, 24.538], [3.8, 9.962, 24.479], [7.299, 9.964, 24.487], [7.302, 1.905, 24.537], [3.8, 4.712, 24.484], [7.345, 0.834, 20.692], [3.825, 6.124, 20.557], [7.131, 7.58, 16.968], [9.04, 4.759, 22.531], [5.571, 1.16, 18.946], [9.049, 7.48, 22.723], [9.049, 0.758, 24.109], [5.549, 10.007, 22.526], [7.289, 2.265, 17.128], [3.749, 8.853, 20.846], [5.573, 10.225, 20.415], [0.298, 8.86, 20.898], [2.05, 6.007, 24.111], [9.176, 6.4, 18.8], [8.68, 3.11, 12.657], [9.039, 10.008, 22.525], [7.2, 3.602, 20.826], [7.298, 4.715, 24.492], [5.549, 4.759, 22.53], [5.551, 0.757, 24.111], [4.266, 2.317, 16.647], [5.541, 4.932, 20.369], [2.168, 1.109, 18.742], [3.8, 1.903, 24.537], [0.301, 3.343, 23.011], [0.337, 2.361, 18.848], [2.029, 4.964, 20.382], [2.048, 4.754, 22.529], [0.321, 3.659, 20.797], [3.802, 8.593, 23.008], [2.051, 2.228, 22.72], [5.55, 7.48, 22.726], [2.048, 10.003, 22.524], [3.655, 7.669, 19.187], [9.088, 4.985, 20.388], [0.298, 9.962, 24.477], [0.301, 7.155, 24.537], [3.797, 0.872, 20.672], [9.064, 1.112, 18.828], [0.301, 8.592, 23.007], [0.353, 0.892, 20.558], [7.3, 3.348, 23.014], [9.126, 10.299, 20.413], [7.302, 7.156, 24.54], [3.801, 3.344, 23.011], [2.175, 3.644, 18.877], [7.407, 2.248, 19.211], [0.302, 1.904, 24.536], [9.049, 6.009, 24.114], [5.553, 2.23, 22.725], [7.236, 6.123, 20.418], [7.475, 7.705, 19.137], [5.551, 6.008, 24.115], [9.05, 2.232, 22.723], [0.299, 4.713, 24.482], [5.616, 3.703, 18.559], [3.801, 2.242, 19.148], [3.925, 3.562, 20.786], [2.05, 7.477, 22.722], [0.311, 6.16, 20.742], [7.3, 8.597, 23.011], [5.834, 3.221, 16.537], [0.335, 2.505, 16.952], [2.42, 0.102, 16.001], [5.992, 10.086, 13.292], [5.419, 5.093, 16.003], [5.364, 6.235, 18.603], [1.978, 8.892, 18.9], [3.931, 7.754, 16.904], [6.853, 3.125, 14.782], [5.478, 6.772, 16.856], [9.113, 4.63, 16.294], [5.561, 8.732, 19.005], [9.015, 3.651, 18.923], [2.234, 4.473, 16.218], [9.638, 0.56, 11.023], [9.056, 0.367, 15.904]]}, "structure_after_r2SCAN": {"cell_angstrom": [10.5, 10.5, 30.0], "elements": "O Si O O O O O O O O O O O Si Si Si O O Si Si O O O O Si Si O Si Si O Si O Si O O O O Si O Si Si O O O Si O O O O O Si O O O O O O O Si O Si O Si O O Si Si Si Si O O O Hf O O Hf Hf O O O O O O O O O O O O Hf O O O Hf O Hf O O O O O O Hf O Hf O O Hf Hf Hf O O Hf O O O Hf Hf O O O O Hf O Hf Hf O Hf O Hf O Hf O O Hf Hf O O O Hf O O O Hf Ta O Rb Rb O O O O O Ta Rb O O Rb Rb Rb", "tags": "0110011100010000110011011111000110010011100000101001011000011110001100111112112222211121222111121121222111221121222211221121212211222112221112121111111111111111", "positions_angstrom": [[9.02, 7.674, 6.342], [8.614, 8.2, 12.423], [3.369, 6.655, 10.903], [6.569, 7.898, 8.952], [5.704, 0.952, 7.994], [3.59, 8.812, 12.414], [8.676, 9.609, 13.103], [2.565, 1.922, 9.637], [7.184, 9.766, 6.404], [5.627, 4.313, 5.776], [6.888, 3.154, 7.66], [0.931, 2.827, 11.466], [9.786, 10.264, 6.302], [10.114, 6.482, 6.68], [3.222, 9.884, 6.622], [6.782, 3.162, 6.032], [2.06, 6.728, 13.185], [2.155, 4.572, 9.848], [4.653, 4.762, 7.042], [9.652, 3.538, 6.316], [5.889, 6.163, 10.762], [9.912, 7.34, 12.986], [3.261, 10.345, 8.174], [5.634, 2.582, 10.052], [6.213, 6.211, 12.336], [2.123, 6.197, 9.997], [2.051, 10.049, 10.6], [0.605, 6.447, 12.454], [9.175, 4.836, 8.938], [6.327, 1.685, 5.542], [5.993, 0.391, 6.47], [7.08, 10.182, 10.405], [2.9, 10.281, 12.039], [0.166, 2.249, 6.175], [3.303, 5.57, 6.617], [0.152, 4.902, 12.784], [5.41, 5.811, 8.007], [2.508, 6.942, 7.034], [7.24, 7.34, 12.91], [7.323, 3.258, 12.945], [7.65, 8.928, 9.68], [2.224, 7.022, 8.626], [3.272, 8.268, 6.542], [9.987, 6.098, 8.272], [8.67, 9.215, 6.832], [1.891, 0.118, 6.001], [8.58, 8.06, 10.79], [4.352, 3.371, 7.878], [6.083, 2.295, 12.497], [10.084, 5.055, 5.87], [0.534, 0.724, 6.704], [9.758, 4.411, 10.344], [1.067, 7.062, 6.322], [2.101, 0.371, 13.233], [6.819, 4.774, 12.746], [8.748, 9.251, 8.454], [8.274, 3.358, 5.46], [9.363, 3.619, 7.9], [5.638, 2.512, 8.467], [3.629, 3.21, 11.618], [4.877, 2.151, 11.414], [4.77, 6.528, 13.093], [10.136, 3.772, 11.745], [4.597, 10.316, 5.902], [0.81, 0.624, 8.334], [6.348, 6.304, 9.207], [2.318, 3.155, 10.637], [3.445, 7.21, 12.409], [2.168, 0.381, 9.224], [7.698, 5.417, 9.202], [4.246, 0.674, 11.589], [0.819, 6.635, 10.862], [2.236, 8.079, 18.848], [11.063, 9.391, 18.401], [9.294, 9.335, 20.352], [3.982, 1.253, 23.634], [3.938, 10.79, 19.938], [3.886, 6.902, 18.314], [5.731, 7.652, 24.066], [5.731, 10.459, 24.007], [9.23, 10.461, 24.014], [9.233, 2.402, 24.065], [5.732, 5.209, 24.012], [9.254, 1.342, 20.236], [5.773, 6.656, 20.017], [9.086, 8.136, 16.458], [10.971, 5.256, 22.058], [7.486, 1.697, 18.48], [10.98, 7.977, 22.251], [10.98, 1.255, 23.637], [7.48, 10.504, 22.053], [9.146, 2.91, 16.652], [5.663, 9.339, 20.346], [7.483, 10.747, 19.935], [2.236, 9.351, 20.413], [3.982, 6.504, 23.639], [11.092, 6.893, 18.325], [8.793, 2.997, 12.232], [10.97, 10.505, 22.053], [9.14, 4.112, 20.373], [9.229, 5.212, 24.02], [7.48, 5.256, 22.058], [7.482, 1.254, 23.638], [5.807, 2.872, 16.641], [7.466, 5.462, 19.944], [3.996, 1.628, 18.37], [5.731, 2.4, 24.064], [2.232, 3.84, 22.539], [2.212, 2.883, 18.472], [3.964, 5.501, 19.931], [3.979, 5.251, 22.056], [2.232, 4.175, 20.342], [5.733, 9.09, 22.536], [3.982, 2.725, 22.247], [7.482, 7.977, 22.253], [3.979, 10.5, 22.052], [5.592, 8.195, 18.656], [10.998, 5.506, 19.935], [2.229, 10.459, 24.004], [2.232, 7.652, 24.064], [5.706, 1.349, 20.219], [10.954, 1.614, 18.37], [2.232, 9.089, 22.535], [2.232, 1.38, 20.142], [9.231, 3.845, 22.542], [11.023, 10.783, 19.94], [9.233, 7.653, 24.067], [5.732, 3.841, 22.538], [4.053, 4.171, 18.472], [9.327, 2.758, 18.763], [2.233, 2.4, 24.064], [10.98, 6.506, 23.642], [7.484, 2.727, 22.253], [9.164, 6.641, 19.97], [9.383, 8.195, 18.656], [7.482, 6.505, 23.643], [10.982, 2.729, 22.251], [2.23, 5.21, 24.01], [7.441, 4.242, 18.246], [5.648, 2.776, 18.738], [5.807, 4.109, 20.377], [3.981, 7.974, 22.249], [2.236, 6.676, 20.265], [9.231, 9.094, 22.539], [7.479, 3.617, 16.288], [2.23, 3.063, 16.578], [3.682, 1.0, 15.739], [6.135, 10.035, 13.33], [7.472, 5.457, 15.632], [7.406, 6.78, 18.096], [3.904, 9.406, 18.389], [5.9, 8.183, 16.366], [7.573, 2.895, 14.47], [7.479, 7.245, 16.326], [10.941, 5.01, 15.916], [7.482, 9.28, 18.509], [10.914, 4.162, 18.489], [4.024, 5.104, 15.897], [9.664, 0.5, 10.92], [10.357, 0.361, 15.26]]}, "run_times": ["melt and quench of 2 cells with the learned potential PET-MAD, 64 runs (160 atoms): 2,483 to 6,581 s each on 4 vCPUs (AMD EPYC, Intel Xeon).", "r²SCAN relaxation, 122 runs (160 atoms): 119 to 1,539 s each on 16 vCPUs (AMD EPYC, Intel Xeon).", "HSE06 single point, 3 runs (160 atoms): 380 to 467 s each on 16 vCPUs (AMD EPYC)."]}